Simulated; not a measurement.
{"formula": "CaYCuSe3", "space_group": "Cmcm", "property": "phonon spectrum", "method": {"name": "harmonic phonons by finite displacements in r²SCAN", "program": "Our DFT code for the forces and phonopy 4.13 for the interpolation, with our own scripts for the force constants and sums", "known_error": "In our tests of r²SCAN, 11 of 136 crystals with a measured structure had an imaginary mode, and in 7 crystals whose lowest mode was at 20i to 73i cm⁻¹, VASP's lay within 9 cm⁻¹ of it."}, "notes": ["The force constants are from frozen waves at 6 distinct wavevectors, on a superlattice that is at least 7 Å across.", "The LO–TO splitting is from Born charges and ε∞ found by perturbation theory in our DFT code with r²SCAN.", "The optical frequencies at Γ are without the shift of the longitudinal modes.", "The zone's boundary is listed only where a wave doubles the cell.", "The dispersion's lines are in the reciprocal axes of the conventional cell, and run from Γ up to the wave that doubles the primitive cell. A point with * is interpolated, which is least sure for the lowest branches, and can make a real mode imaginary. At ζ = 0 the longitudinal modes have their shift for that direction. On a superlattice under 10 Å across, a low mode with * can be off by half or more, as one was in our test of HfVGe.", "A negative frequency is an imaginary one.", "Wavevectors q are in the reciprocal axes of the conventional cell. After ≡ comes the shortest equivalent one.", "The remaining notes are on the crystal's structure and ground state.", "r²SCAN puts Cu's and Ag's filled d levels too high, so such a compound's gap is typically 0.6 to 1.1 eV too narrow, and can close."], "caution": "Some of these results are doubtful; see the notes after them.", "values": {"has_imaginary_modes": true, "most_imaginary_frequency_cm-1": -20, "most_imaginary_at": "q = (1, 0, 0) ≡ (0, 1, 0)", "highest_frequency_cm-1": 243, "optical_frequencies_at_gamma_cm-1": [55, 63, 64, 73, 73, 77, 92, 97, 110, 110, 125, 130, 132, 134, 140, 149, 150, 151, 152, 156, 156, 163, 167, 171, 173, 173, 176, 184, 191, 192, 200, 203, 219], "highest_longitudinal_frequency_at_gamma_cm-1": 243, "frequencies_at_zone_boundary_cm-1": {"q = (1, 0, 0) ≡ (0, 1, 0)": [-20, 48, 51, 67, 67, 67, 69, 74, 76, 80, 94, 95, 108, 117, 124, 129, 139, 140, 140, 145, 153, 155, 158, 168, 171, 171, 172, 172, 173, 174, 181, 184, 203, 222, 222, 234], "q = (0, 0, 1/2)": [23, 23, 37, 37, 59, 59, 75, 75, 92, 92, 109, 109, 117, 117, 123, 123, 142, 142, 143, 143, 155, 155, 162, 162, 165, 165, 172, 172, 183, 183, 191, 191, 202, 202, 223, 223], "q = (1, 0, 1/2) ≡ (0, 1, 1/2)": [49, 49, 57, 57, 67, 67, 68, 68, 74, 74, 103, 103, 114, 114, 119, 119, 136, 136, 144, 144, 154, 154, 158, 158, 170, 170, 172, 172, 180, 180, 182, 182, 212, 212, 231, 231], "q = (1/2, 1/2, 1/2)": [70, 70, 77, 77, 82, 82, 91, 91, 95, 95, 105, 105, 119, 119, 125, 125, 141, 141, 149, 149, 167, 167, 172, 172, 174, 174, 177, 177, 180, 180, 185, 185, 195, 195, 217, 217], "q = (1/2, 1/2, 0)": [71, 71, 72, 73, 75, 84, 85, 91, 93, 96, 99, 116, 120, 125, 126, 131, 136, 146, 147, 157, 161, 164, 170, 171, 173, 174, 175, 179, 181, 181, 185, 185, 191, 201, 204, 225]}, "dispersion_cm-1": {"(ζ, 0, 0)": {"ζ = 0": [0, 0, 0, 55, 63, 64, 73, 73, 77, 92, 97, 110, 110, 125, 130, 132, 134, 140, 149, 150, 151, 152, 156, 157, 163, 171, 173, 173, 176, 184, 191, 192, 200, 203, 219, 243], "ζ = 1/2*": [70, 72, 72, 73, 75, 83, 87, 89, 93, 96, 100, 117, 120, 124, 127, 130, 136, 146, 148, 154, 161, 164, 170, 171, 173, 175, 176, 178, 181, 181, 185, 185, 192, 202, 204, 224], "ζ = 1": [-20, 48, 51, 67, 67, 67, 69, 74, 76, 80, 94, 95, 108, 117, 124, 129, 139, 140, 140, 145, 153, 155, 158, 168, 171, 171, 172, 172, 173, 174, 181, 184, 203, 222, 222, 234]}, "(0, ζ, 0)": {"ζ = 0": [0, 0, 0, 55, 63, 64, 73, 73, 77, 92, 100, 110, 110, 125, 130, 132, 134, 142, 149, 150, 152, 156, 156, 160, 163, 167, 171, 173, 176, 184, 191, 192, 200, 203, 207, 243], "ζ = 1/2*": [3, 32, 49, 50, 65, 65, 68, 73, 77, 93, 94, 99, 109, 118, 127, 130, 134, 144, 148, 153, 154, 154, 157, 159, 168, 170, 172, 172, 176, 176, 185, 185, 203, 214, 215, 240], "ζ = 1": [-20, 48, 51, 67, 67, 67, 69, 74, 76, 80, 94, 95, 108, 117, 124, 129, 139, 140, 140, 145, 153, 155, 158, 168, 171, 171, 172, 172, 173, 174, 181, 184, 203, 222, 222, 234]}, "(0, 0, ζ)": {"ζ = 0": [0, 0, 0, 57, 63, 64, 73, 73, 77, 95, 97, 110, 110, 130, 132, 134, 135, 140, 149, 150, 151, 152, 156, 163, 167, 171, 173, 173, 176, 184, 191, 192, 195, 203, 219, 229], "ζ = 1/4*": [7, 19, 30, 47, 52, 70, 71, 76, 82, 96, 98, 112, 114, 124, 128, 130, 138, 138, 146, 148, 154, 156, 158, 164, 166, 167, 172, 173, 180, 184, 191, 191, 197, 204, 219, 227], "ζ = 1/2": [23, 23, 37, 37, 59, 59, 75, 75, 92, 92, 109, 109, 117, 117, 123, 123, 142, 142, 143, 143, 155, 155, 162, 162, 165, 165, 172, 172, 183, 183, 191, 191, 202, 202, 223, 223]}}, "density_of_states": {"bin_width_cm-1": 20, "percent_of_modes": [0, 1, 3, 13, 12, 7, 10, 13, 19, 13, 5, 2, 0], "percent_imaginary": "<0.1"}, "mean_frequency_cm-1": null, "zero_point_energy_meV_per_atom": null, "vibrational_entropy_J_per_K_mol_atoms": null, "isochoric_heat_capacity_J_per_K_mol_atoms": null}, "structure": {"cell": {"a": 3.994, "b": 13.166, "c": 10.63}, "sites": [["Ca", "4c", 0, 0.2432, 0.25], ["Y", "4a", 0, 0, 0], ["Cu", "4c", 0, 0.5245, 0.25], ["Se", "4c", 0, 0.9126, 0.25], ["Se", "8f", 0, 0.3579, 0.5735]], "relaxed_in": "r²SCAN", "starting_structure": "a calculated one, made by putting other elements into a structure from the Materials Project or the Crystallography Open Database and relaxing it with the learned potential PET-OMat"}, "ground_state": {"method": "r²SCAN", "program": "our DFT code", "energy_above_hull_meV_per_atom": 0, "magnetic_order": "none"}, "notes_on_the_results": {"notes": ["There are imaginary modes at 1 of the 6 wavevectors that were calculated. The lowest calculated mode is 20i cm⁻¹ at the zone-boundary point q = (1, 0, 0) ≡ (0, 1, 0). It has 51% of its kinetic energy on Se, 21% on Y and 20% on Ca, and moves the atoms mostly along c. Ca moves furthest. So the crystal would probably distort at 0 K, unless zero-point motion prevents it. Heat can make such a structure stable, which harmonic phonons can't show.", "The sums over the modes don't count as values, since they need every mode to be real. With every imaginary mode taken as a real one of the same size, the sums over the zone give a mean frequency of 137 cm⁻¹, a zero-point energy of 25.4 meV per atom, and at 298 K an entropy of 37.8 and a heat capacity of 24.0 J/(K·mol of atoms)."]}, "run_times": {"this_property": ["Our DFT code, r²SCAN single point (12 atoms, 96 k-points): 18 s on 4 vCPUs (AMD EPYC).", "Our DFT code, r²SCAN single point, 55 runs: from 11 s (12 atoms, 96 k-points) to 44 s (24 atoms, 48 k-points) on 16 vCPUs (AMD EPYC), summing to 25 min.", "Our DFT code, r²SCAN DFPT permittivity and Born charges with their ground state (12 atoms, 81 k-points, 192-point k-mesh for the density and further k-points of its own for the field's response): 5.7 min on 4 vCPUs (Intel Xeon 6975P-C).", "phonopy, phonon spectrum and thermal properties from given force constants (12 atoms): 3 s on 4 vCPUs (AMD EPYC).", "phonopy, phonon density of states from given force constants (12 atoms): 2 s on 4 vCPUs (AMD EPYC).", "phonopy, phonon dispersion from given force constants (12 atoms): 2 s on 4 vCPUs (AMD EPYC).", "Together these used 7.0 vCPU-hours."]}}